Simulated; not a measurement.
{"formula": "Rb3SrCe2O6", "space_group": "C2/m", "property": "band gap", "method": {"name": "HSE06, without phonons or spin–orbit coupling", "program": "dft", "known_error": "We have no test on such magnets, and in our tests on 44 magnetic insulators of 3d metals HSE06 missed the measured gap by 0.7 eV on average."}, "notes": ["The least direct gap is taken within one spin.", "HSE06's band edges were sought on its k-mesh, at points where the ground state's bands lie at or near their edges, and where its own levels pointed to a narrower gap. So a place that symmetry doesn't fix is usually taken from those bands, and is only rough.", "Coordinates of k are in the reciprocal axes of the conventional cell.", "The remaining notes are on the crystal's structure and ground state.", "r²SCAN+U can choose the wrong magnetic order, or give one to a crystal that really has none."], "caution": "Some of these results are doubtful; see the notes after them.", "values": {"band_gap_eV": 0.57, "gap_type": "indirect, but nearly direct", "valence_top_at": "near k = (0.33, 1, −0.22)", "conduction_bottom_at": "near k = (0.67, 0, −0.25)", "least_direct_gap_eV": 0.58, "least_direct_gap_at": "near k = (0.67, 0, −0.25)", "sizes_of_the_largest_moments_within_atomic_spheres_μB": {"Ce": 0.88}}, "structure": {"cell": {"a": 6.324, "b": 10.948, "c": 6.854, "beta": 107.91}, "sites": [["Rb", "2a", 0, 0, 0], ["Rb", "4g", 0, 0.3369, 0], ["Sr", "2d", 0, 0.5, 0.5], ["Ce", "4h", 0, 0.1668, 0.5], ["O", "4i", 0.2032, 0, 0.6807], ["O", "8j", 0.2395, 0.3212, 0.6822]], "relaxed_in": "r²SCAN+U (U = 1 eV on Ce)", "starting_structure": "a guess, made by putting other elements into another crystal's structure, and relaxing or resizing it with learned potentials"}, "ground_state": {"method": "r²SCAN+U", "program": "dft", "energy_above_hull_meV_per_atom": 0, "band_gap_eV": 0.0, "magnetic_order": "ferromagnetic", "kind_of_order_is_decided_in_this_method": false}, "notes_on_the_results": {"notes": ["Both edges belong to the majority spin.", "HSE06's state is the lower of two that were found with the d or f orbitals filled differently, by 3 meV per atom.", "The structure was relaxed as a metal's, since r²SCAN+U leaves it no gap.", "The remaining notes are on the crystal's structure and ground state.", "The magnetic order is undecided, since the lowest states are too close to rank with confidence.", "The ground state's Fermi level lies less than 0.1 eV above a gap of about 2.4 eV, with 1 electron between them for every 12 atoms, and less than 0.1 eV below a gap of about 1.0 eV, with 1 hole between them for every 12 atoms.", "The crystal comes out as a metal with its U, which suits insulators: a U favours moments, and an order of charges or orbitals that would open a gap can be missed."]}, "run_times": {"this_property": ["HSE06 single point with band energies, 3 runs (12 atoms, 84 k-points, spin-polarised): from 7.0 min (bands at 8 k-points) to 17 min (bands at 13 k-points) on 16 vCPUs, summing to 32 min.", "PBEsol+U single point, 2 runs (12 atoms, 18 k-points, spin-polarised): 10 to 21 s each on 4 vCPUs.", "PBEsol+U search for the lowest filling of the orbitals (12 atoms, 18 k-points, spin-polarised, light settings): 68 s on 4 vCPUs (Intel Xeon).", "Together these used 8.6 vCPU-hours."]}}